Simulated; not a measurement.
{"formula": "Ge2V2O7", "space_group": "C2/c", "property": "magnetic ordering temperature, exchange couplings and magnons", "method": {"name": "r²SCAN+U (U = 1 eV on V) fit to collinear orders' energies, with a classical Monte Carlo", "program": "The DFT code and UppASD 6.0.2", "known_error": "On oxides and fluorides with a U it was mostly too low, and came within a quarter of the measured ordering temperature for 7 of 9 in our first test but only 1 of 11 in a second, where it gave 0.1 to 2 times the measured one, and it was far too high for a ferromagnetic iodide."}, "notes": ["The couplings are from the energies of collinear orders, with the relaxed crystal held. 25 runs were made, in cells of up to 44 atoms. The k-meshes have 20 to 45 points.", "The magnons are from linear spin-wave theory without anisotropy.", "The Curie–Weiss temperature is much rougher than an ordering temperature, and can have the wrong sign where couplings compete.", "A coupling's neighbours are the number of such pairs that an atom of its first site has, on average.", "With the same couplings, quantum spins S would have mean-field and Curie–Weiss temperatures (S + 1)/S times as large as these classical ones.", "With a U the couplings and magnons may still be too strong. Classical spins order too low, which can hide that in the temperature.", "The remaining notes are on the crystal's structure and ground state.", "In our tests on oxides, the gap in r²SCAN with a U missed measured ones by 0.5 eV on average, and was about as often too wide as too narrow.", "r²SCAN+U can choose the wrong magnetic order, or give one to a crystal that really has none."], "values": {"neel_temperature_K": 24, "mean_field_temperature_K": 44, "curie_weiss_temperature_K": -26, "model_keeps_the_order": true, "magnon_bandwidth_meV": 13, "fastest_magnon_speed_km_per_s": 4.4, "slowest_magnon_speed_km_per_s": 2.0, "mean_spins_with_what_they_induce_μB": {"V": 2.0}, "chief_couplings": [{"pair": "V–V", "distance_Å": 3.02, "neighbours": 1, "spins": "opposed", "J_meV": -5.24}, {"pair": "V–V", "distance_Å": 3.02, "neighbours": 1, "spins": "opposed", "J_meV": -3.12}, {"pair": "V–V", "distance_Å": 4.38, "neighbours": 1, "spins": "opposed", "J_meV": -0.08}, {"pair": "V–V", "distance_Å": 4.72, "neighbours": 1, "spins": "opposed", "J_meV": 0.03}, {"pair": "V–V", "distance_Å": 5.22, "neighbours": 2, "spins": "parallel", "J_meV": 0.59}, {"pair": "V–V", "distance_Å": 5.49, "neighbours": 1, "spins": "opposed", "J_meV": -1.2}, {"pair": "V–V", "distance_Å": 5.49, "neighbours": 2, "spins": "parallel", "J_meV": 0.45}, {"pair": "V–V", "distance_Å": 5.75, "neighbours": 2, "spins": "parallel", "J_meV": 0.05}, {"pair": "V–V", "distance_Å": 6.6, "neighbours": 2, "spins": "opposed", "J_meV": 0.26}, {"pair": "V–V", "distance_Å": 6.62, "neighbours": 2, "spins": "opposed", "J_meV": 0.02}, {"pair": "V–V", "distance_Å": 7.21, "neighbours": 2, "spins": "parallel", "J_meV": 0.01}, {"pair": "V–V", "distance_Å": 7.35, "neighbours": 2, "spins": "parallel", "J_meV": 0.03}]}, "structure": {"cell": {"a": 7.238, "b": 8.256, "c": 9.985, "beta": 110.05}, "sites": [["Ge", "8f", 0.1966, -0.0024, 0.2058], ["V", "8f", 0.0529, 0.3268, 0.9795], ["O", "4e", 0, 0.0752, 0.25], ["O", "8f", 0.099, 0.4776, 0.1354], ["O", "8f", 0.1482, 0.1833, 0.6152], ["O", "8f", 0.245, 0.1518, 0.099]], "relaxed_in": "r²SCAN+U (U = 1 eV on V)", "starting_structure": "a calculated one from the Materials Project"}, "ground_state": {"method": "r²SCAN+U", "program": "dft", "energy_above_hull_meV_per_atom": 58, "magnetic_order": "antiferromagnetic"}, "notes_on_the_results": {"notes": ["They are fitted to E = −Σ J e·e over pairs of unit vectors, so a positive J favours parallel spins. There are 16 couplings, out to 7.4 Å, which take in those of longer bonds. Of the couplings, 4 are too small to tell from none, and taken as none. The fit has no separate term for one bond within that reach. The fit misses the energies by 0.01 meV per spin, where those energies span 11 meV per spin.", "All of one atom's couplings add up to: V +11.3 meV. In such a sum each counts as positive where it favours this order. In the model, parallel spins lie 9.0 meV per spin above this order, with the structure held.", "In the model this order is stable against every small turn, so no spiral, canting or other order lies lower."]}, "run_times": {"this_property": ["r²SCAN+U single point, 25 runs (spin-polarised): from 11 s (22 atoms, 45 k-points) to 39 s (44 atoms, 20 k-points) on 16 vCPUs (AMD EPYC), summing to 7.8 min.", "UppASD, classical Heisenberg Monte Carlo temperature scan with the model's ground state and spin waves (4 spins and 38 couplings per cell, supercells of some thousands of spins): 22 s on 16 vCPUs (AMD EPYC).", "Together these used 2.2 vCPU-hours."]}}